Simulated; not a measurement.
{"formula": "Zn3SeS2", "space_group": "Cc", "property": "point defect", "of": {"defect": "F on S's site", "site": ["S", "4a", 0.3857, 0.2524, 0.6301]}, "method": {"name": "HSE06 supercell at one k-point, with the atoms held where r²SCAN left them after a search in PBEsol, and corrected for its size", "program": "VASP 6.6.1, with our DFT code for the band gap and the permittivities, and pydefect 0.10.1 for the correction", "known_error": "Twenty donors' levels were 0.13 eV from measured ones on average, but the eight deeper than 0.1 eV were 0.3 off and the worst 1.2."}, "notes": ["Only the nearest neighbours are listed, so longer bonds may be left out.", "The remaining notes are on the crystal's structure and ground state.", "The gap in r²SCAN is typically 20 to 30% too narrow, by our tests."], "caution": "Some of these results are doubtful; see the notes after them.", "values": {"host_band_gap_eV": 2.98, "stable_charges": [1, -1], "transition_levels": [{"charges": "+1/-1", "above_valence_band_eV": 2.39, "below_conduction_band_eV": 0.6}]}, "structure": {"cell": {"a": 6.712, "b": 11.63, "c": 6.71, "beta": 109.46}, "sites": [["Zn", "4a", 0, 0.0828, 0], ["Zn", "4a", 0.0152, 0.2437, 0.5009], ["Zn", "4a", 0.0183, 0.4102, 0.0132], ["Se", "4a", 0.386, 0.0848, 0.1288], ["S", "4a", 0.3857, 0.2524, 0.6301], ["S", "4a", 0.3865, 0.417, 0.1297]], "relaxed_in": "r²SCAN", "starting_structure": "a calculated one from the Alexandria database"}, "ground_state": {"method": "r²SCAN", "program": "our DFT code", "energy_above_hull_meV_per_atom": 6, "magnetic_order": "none"}, "notes_on_the_results": {"notes": ["Charges from +1 to −1 were calculated, in a supercell of 48 atoms whose images lie 10.3 Å apart. There, at one mean-value k-point, away from Γ, VASP relaxed 13 defect structures with PBEsol, and then, with r²SCAN, the best at each charge that the defect held. A relaxation stops, often at its first step in the second functional, once it is predicted to gain under 4 meV more in the first or 8 meV in the second, and that gain is counted. One that runs out of steps may have up to 50 meV left. The size correction (after Kumagai and Oba) uses a static permittivity of 8.9. Of two sites it is on the one that is lowest at a charge of +1, by 0.03 eV in PBEsol. Its other charges were started only there, and on another site its levels may differ.", "VASP then ran HSE06 on four of the defect's structures and on the perfect cell, with the atoms held. Those are the states that were stable in r²SCAN or might become so, and the hybrid hasn't tested any other charge. The valence-band top is the perfect cell's highest level, moved by r²SCAN's step from its k-point to the true top, and the gap of 3.0 eV is HSE06's by our DFT code.", "As the Fermi level rises through the gap, the defect's charge goes from +1 to −1. (+1/−1) lies 2.39 eV above the valence-band top and 0.60 eV below the conduction-band bottom. It takes more than one electron at once (negative U), and there the charge 0 lies 0.37 eV higher.", "Counting from the valence-band top, the study from r²SCAN's energies, in the same gap, has (+1/−1) at 2.27 eV.", "At a charge of +1, it has 2 Zn at 2.04 Å, where S had 4 Zn at 2.34 Å (of which 2 Zn are now 3.00 to 3.20 Å away), and lies 0.5 Å off the site. At a charge of −1, it has 2 Zn at 1.99 Å, where S had 4 Zn at 2.34 Å (of which 2 Zn are now 2.67 to 3.04 Å away), and lies 1.1 Å off the site, and one Zn atom has moved 1.0 Å off its site.", "HSE06 often makes so wide a gap too narrow, by a few tenths of an eV or, in the widest, by over 2 eV, so levels may lie further from one edge or both than is given, and one just inside the true gap may be missed."]}, "run_times": {"this_property": ["Our DFT code, r²SCAN single point (12 atoms, 36 k-points): 7 s on 4 vCPUs (Intel Xeon 6975P-C).", "Our DFT code, HSE06 single point with band energies (12 atoms, 36 k-points, bands at 1 k-point): 80 s on 16 vCPUs (AMD EPYC).", "Our DFT code, r²SCAN single point with band energies (12 atoms, 100 k-points, bands at 4 k-points): 27 s on 4 vCPUs (AMD EPYC).", "Our DFT code, r²SCAN DFPT Γ-point phonons, permittivity and Born charges with their ground state (12 atoms, 4×4×4 k-mesh, further k-points of its own for the field's response): 79 s on 16 vCPUs (AMD EPYC).", "pydefect, finite-size charge corrections, 17 runs: 2 to 3 s each on 4 vCPUs, summing to 36 s.", "Its runs, timed or not, include those on the perfect crystal, and the semilocal search for the defect's structures."]}}